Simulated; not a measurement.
{"formula": "Y6RuS4", "space_group": "Cmcm", "property": "electric field gradients and quadrupole couplings", "method": {"name": "r²SCAN", "program": "dft", "known_error": "In our tests on 74 crystals, 83 quadrupole couplings of various elements lay typically 10% from the measured ones, and within 25% four times in five, though small ones can be far off."}, "notes": ["The gradients are for atoms at rest. Vzz is the tensor's principal value of largest size. A coupling is the size of eQVzz/h, for the isotope's tabulated quadrupole moment Q (Stone, IAEA, INDC(NDS)-0833, 2021). A site's number counts its element's sites in the structure's order."], "caution": "Some of these results are doubtful; see the notes after them.", "values": {"sites": {"Y1": {"Vzz_1e21_V_per_m2": -1.9, "asymmetry": 0.39}, "Y2": {"Vzz_1e21_V_per_m2": 1.43, "asymmetry": 0.53}, "Y3": {"Vzz_1e21_V_per_m2": -1.59, "asymmetry": 0.01}, "Y4": {"Vzz_1e21_V_per_m2": 5.23, "asymmetry": 0.47}, "Ru": {"Vzz_1e21_V_per_m2": -12.6, "asymmetry": 0.1, "isotope": "101Ru", "quadrupole_coupling_size_MHz": 140, "highest_NQR_line_MHz": 42.0}, "S1": {"Vzz_1e21_V_per_m2": -0.67, "asymmetry": 0.22, "Vzz_axis": "at 28° to its shortest bond (to Y)", "isotope": "33S", "quadrupole_coupling_size_MHz": 1.13, "highest_NQR_line_MHz": 0.569}, "S2": {"Vzz_1e21_V_per_m2": 0.58, "asymmetry": 0.66, "Vzz_axis": "along c", "isotope": "33S", "quadrupole_coupling_size_MHz": 0.979, "highest_NQR_line_MHz": 0.524}}}, "structure": {"cell": {"a": 3.846, "b": 12.871, "c": 20.173}, "sites": [["Y", "4a", 0, 0, 0], ["Y", "4c", 0, 0.1754, 0.25], ["Y", "8f", 0, 0.2714, 0.591], ["Y", "8f", 0, 0.439, 0.1672], ["Ru", "4c", 0, 0.8278, 0.25], ["S", "8f", 0, 0.0853, 0.1232], ["S", "8f", 0, 0.3593, 0.0376]], "relaxed_in": "r²SCAN", "starting_structure": "a guess, made by putting other elements into another crystal's structure, and relaxing or resizing it with learned potentials"}, "ground_state": {"method": "r²SCAN", "program": "dft", "energy_above_hull_meV_per_atom": 0, "magnetic_order": "none"}, "notes_on_the_results": {"notes": ["By Löwdin's projections, S1's p orbital along the axis of Vzz holds 1.59 electrons, and the two across it 1.58 each on average; S2's p orbital along the axis of Vzz holds 1.57 electrons, and the two across it 1.58 each on average. These counts move charge from anions to cations, so they compare only between sites with like neighbours, and to about 0.03 electron. In our tests an imbalance of under 0.2 electron followed the gradient poorly.", "At Y1, Y2, Y3, Y4 and Ru, a coarser mesh of k-points may change the gradient by up to a quarter, or by 0.04 × 10²¹ V/m² where it is small."]}, "run_times": {"this_property": ["r²SCAN single point with electric field gradients, 2 runs (22 atoms): 19 s (216 k-points) and 42 s (480 k-points) on 16 vCPUs (AMD EPYC).", "r²SCAN single point (22 atoms, 216 k-points): 29 s on 16 vCPUs (AMD EPYC).", "Together these used 24 vCPU-minutes."]}}